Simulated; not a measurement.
{"formula": "SrCo2F6", "space_group": "P-31m", "property": "electronic permittivity and Born charges", "method": {"name": "HSE06 perturbation theory, with the ions held, on the structure from r²SCAN+U (U = 2.3 eV on Co), in its magnetic order", "program": "dft", "known_error": "In our tests of HSE06 on 15 magnetic insulators, beside four in which it gave no value or didn't finish, the electronic permittivity was typically 6% from the measured one, and no crystal's mean error was much over 10%, except in two compounds of Eu, whose values were 20 and 51% too high."}, "notes": ["The indices and the reflectance, at normal incidence, hold well below the gap and above the vibrations, and the polarisability is by Clausius and Mossotti's relation. A single permittivity is a mean over directions, and the single index and the reflectance follow from the mean electronic permittivity. The principal indices are listed lowest first, and the birefringence is their spread.", "Tensors have x along a and y in the plane of a and b, and a Born tensor is that of the atom at its site's listed position, with a row for each direction of the field.", "The structure's stability wasn't tested in HSE06.", "The remaining notes are on the crystal's structure and ground state.", "In our tests on five chlorides and bromides, the gap in r²SCAN with a U was up to 1.5 eV too narrow. We have tested no fluoride, whose gap may be several eV too narrow.", "r²SCAN+U can choose the wrong magnetic order, or give one to a crystal that really has none."], "caution": "The crystal's structure or ground state is in some doubt; see the notes after the results.", "values": {"electronic_permittivity": 2.15, "refractive_index": 1.47, "principal_refractive_indices": [1.444, 1.478, 1.478], "birefringence": 0.034, "reflectance_below_the_gap": 0.036, "electronic_polarisability_Å3_per_formula_unit": 8.54, "electronic_permittivity_tensor": [[2.18, 0, 0], [0, 2.18, 0], [0, 0, 2.08]], "born_charges_e": [{"site": "Sr", "mean": 2.49, "tensor": [[2.38, 0, 0], [0, 2.38, 0], [0, 0, 2.73]]}, {"site": "Co", "mean": 2.11, "tensor": [[2.25, 0, 0], [0, 2.25, 0], [0, 0, 1.82]]}, {"site": "F", "mean": -1.12, "tensor": [[-1.02, 0, -0.35], [0, -1.27, 0], [-0.38, 0, -1.06]]}]}, "structure": {"cell": {"a": 5.37, "c": 5.166}, "sites": [["Sr", "1a", 0, 0, 0], ["Co", "2d", "1/3", "2/3", 0.5], ["F", "6k", 0.358, 0, 0.2881]], "relaxed_in": "r²SCAN+U (U = 2.3 eV on Co)", "starting_structure": "a calculated one from the Alexandria database"}, "ground_state": {"method": "r²SCAN+U", "program": "dft", "energy_above_hull_meV_per_atom": 27, "magnetic_order": "ferromagnetic", "kind_of_order_is_decided_in_this_method": false}, "notes_on_the_results": {"notes": ["The remaining notes are on the crystal's structure and ground state.", "The magnetic order is undecided, since the lowest states are too close to rank with confidence."]}, "run_times": {"this_property": ["HSE06 single point (9 atoms, 3×3×3 k-mesh, spin-polarised): 23 s on 16 vCPUs (AMD EPYC).", "HSE06 DFPT permittivity and Born charges with their ground state (9 atoms, 3×3×3 k-mesh, further k-points of its own for the field's response, spin-polarised): 88 s on 16 vCPUs (AMD EPYC).", "Together these used 30 vCPU-minutes."]}}